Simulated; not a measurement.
{"formula": "SnNb2O6", "space_group": "C2/c", "property": "band gap under pressure", "method": {"name": "r²SCAN, from cells of slightly less and more volume with the shape and atoms relaxed, at 0 K", "program": "dft", "known_error": "In our tests of r²SCAN on nine mostly stiff crystals without moments, the gap's dE/d ln V was on average 1.0 eV from the measured one and its dE/dP 7 meV per GPa, though a soft crystal's error per GPa can be many times that."}, "notes": ["The slopes leave out spin–orbit coupling, which can change them.", "The remaining notes are on the crystal's structure and ground state.", "The gap in r²SCAN is typically 20 to 30% too narrow, by our tests."], "values": {"gap_slope_with_pressure_meV_per_GPa": -26.1, "gap_slope_with_log_volume_eV": 2.79, "least_direct_gap_slope_with_log_volume_eV": 3.08, "hydrostatic_bulk_modulus_GPa": 107}, "structure": {"cell": {"a": 17.168, "b": 4.892, "c": 5.586, "beta": 91.39}, "sites": [["Sn", "4e", 0, 0.2273, 0.25], ["Nb", "8f", 0.1699, 0.2407, 0.6749], ["O", "8f", 0.0729, 0.0804, 0.5929], ["O", "8f", 0.1435, 0.4602, 0.9269], ["O", "8f", 0.2191, 0.0609, 0.3508]], "relaxed_in": "r²SCAN", "starting_structure": "a measured one from the Crystallography Open Database"}, "ground_state": {"method": "r²SCAN", "program": "dft", "energy_above_hull_meV_per_atom": 0, "band_gap_eV": 1.93, "band_gap_with_spin_orbit_eV": 1.92, "magnetic_order": "none"}, "notes_on_the_results": {"notes": ["With 2% less and more volume (steps of 0.02 in ln V), and the shape and atoms relaxed, the pressure changes by +2.20 and −2.07 GPa, which is a bulk modulus of 107 GPa. Each 1% of volume changes a by 0.38%, b by 0.21% and c by 0.43%, and the angles too.", "The r²SCAN gap changes by −56 meV when squeezed and by +56 meV when stretched, so dE/d ln V is 2.79 eV and dE/dP is −26.1 meV per GPa.", "The least direct gap changes by −61 meV when squeezed and by +62 meV when stretched, so its dE/d ln V is 3.08 eV and its dE/dP is −28.8 meV per GPa."]}, "run_times": {"this_property": ["r²SCAN relaxation in a fixed cell, 7 runs (18 atoms, 196 k-points): from 23 s (4 steps) to 84 s (6 steps) on 16 vCPUs, summing to 5.8 min.", "r²SCAN single point with band energies, 3 runs (18 atoms, 36 k-points): from 4 s (bands at 51 k-points) to 8 s (bands at 54 k-points) on 16 vCPUs, summing to 16 s.", "Together these used 96 vCPU-minutes."]}}